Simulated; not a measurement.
{"formula": "RbLaMgTe3", "space_group": "Cmcm", "property": "Bader charges", "method": {"name": "r²SCAN+rVV10, with Bader's analysis of the density", "program": "our DFT code", "known_error": "In our tests on over 100 crystals, our DFT code's and VASP's mean charges of an element differed by 0.01 e in the median, and by about 0.3 e at most, in perchlorates, where our DFT code's match a calculation with all the electrons."}, "notes": ["Sites are numbered by element in the order of the structure's list, and are given only where an element's atoms differ by 0.05 e or more.", "A Bader charge is not an oxidation state: in a salt it's usually smaller, and in an alloy it also counts how the atoms share the space.", "Our own script averages the atoms' charges, and gives any maximum of the density on a bond between two like atoms of a non-metal or metalloid to those atoms.", "The values leave out spin–orbit coupling.", "The remaining notes are on the crystal's structure and ground state.", "The gap in r²SCAN+rVV10 is typically 20 to 30% too narrow, by our tests.", "With spin–orbit coupling a gap in r²SCAN+rVV10 is usually too narrow, so it needn't be nearer the real one than the gap without."], "values": {"mean_charges_e": {"Rb": 0.81, "La": 1.75, "Mg": 1.59, "Te": -1.38}, "charges_of_unlike_sites_e": {"Te1": -1.45, "Te2": -1.35}, "mean_basin_volumes_Å3": {"Rb": 30.4, "La": 23.5, "Mg": 7.3, "Te": 55.2}}, "structure": {"cell": {"a": 4.658, "b": 15.829, "c": 12.31}, "sites": [["Rb", "4c", 0, 0.2532, 0.25], ["La", "4a", 0, 0, 0], ["Mg", "4c", 0, 0.537, 0.25], ["Te", "4c", 0, 0.9329, 0.25], ["Te", "8f", 0, 0.3672, 0.5625]], "relaxed_in": "r²SCAN+rVV10", "starting_structure": "a calculated one from the Alexandria database"}, "ground_state": {"method": "r²SCAN+rVV10", "program": "our DFT code", "energy_above_hull_meV_per_atom": 16, "magnetic_order": "none"}, "run_times": {"this_property": ["Our DFT code, r²SCAN+rVV10 single point with Bader charges (12 atoms, 96 k-points): 83 s on 4 vCPUs (Intel Xeon)."]}}